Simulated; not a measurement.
{"formula": "Pd2HfAl", "space_group": "Fm-3m", "property": "sound speeds, the Debye temperature, and rough estimates of the thermal conductivity", "method": {"name": "Christoffel's equation for sound, starting from the crystal as relaxed in optB88-vdW", "program": "VASP 6.6.1", "run_in": "optB88-vdW", "by_quantity": ["Debye temperature, longitudinal speed of sound, transverse speed of sound: optB88-vdW, from the elastic constants"], "in_general": "The elastic constants, from strained cells in the ground state's own method, give the speeds and the Debye temperature. Cahill's model gives the conductivity of a glass, and Slack's formula a rough one for the crystal, with no scattering calculated and the anharmonicity guessed from Poisson's ratio. In our test on 51 measured crystals, with r²SCAN's elastic constants, Slack's was typically off by a factor of 2.6, either way. The ground state's own program gives the stresses. Our own scripts fit the elastic constants to them, and apply the published formulas."}, "caution": "Some of these results are doubtful; see the notes after them.", "values": {"longitudinal_sound_speed_of_a_polycrystal_in_km/s": 4.12, "shear_sound_speed_of_a_polycrystal_in_km/s": 1.2, "Debye_mean_of_the_sound_speeds_in_km/s": 1.37, "highest_sound_speed_in_any_direction_in_km/s": 4.13, "lowest_sound_speed_in_any_direction_in_km/s": 1.19, "acoustic_impedance_of_a_polycrystal_in_MRayl": 43.4, "Debye_temperature_from_the_elastic_constants_in_K": 160, "least_lattice_thermal_conductivity_at_300_K_by_Cahill's_model_in_W/(m_K)": 0.52, "lattice_thermal_conductivity_at_300_K_by_Slack's_formula_in_W/(m_K)": null}, "structure": {"cell": {"a": 6.417}, "sites": [["Pd", "8c", 0.25, 0.25, 0.25], ["Hf", "4a", 0, 0, 0], ["Al", "4b", 0.5, 0.5, 0.5]], "relaxed_in": "optB88-vdW", "starting_structure": "a calculated one from the Materials Project"}, "notes_on_the_results": {"notes": ["Sound, from the elastic constants by VASP's optB88-vdW: in a polycrystal 4.12 km/s lengthwise and 1.20 in shear, from a bulk modulus of 159 GPa, a shear modulus of 15.1 GPa and a density of 10.52 g/cm³. Its acoustic impedance is 43.4 MRayl.", "The three waves' speeds in km/s are 4.13, 1.19 and 1.19 along a. Over all directions they range from 1.19 to 4.13.", "Debye temperature: 160 K, from a mean speed of 1.37 km/s, which is over the single crystal's directions and weights the slowest waves most.", "Cahill's model gives 0.52 W/(m K) at 300 K for the conductivity that its lattice would have as a glass, which is roughly the least that it could have.", "In optB88-vdW it is a metal, whose electrons carry and scatter heat, so Slack's estimate is left out.", "A strain moves atoms by up to 0.07 Å, so a constant may depend on the strain's size."]}, "run_times": {"this_calculation": ["The learned potential PET-OMat, finite-difference Hessian to precondition DFT's relaxation, 3 runs (4 atoms): 1 to 7 s each on 4 vCPUs (Intel Xeon), summing to 15 s.", "VASP, optB88-vdW relaxation in a fixed cell for the elastic constants, 3 runs (4 atoms, 16×16×16 k-mesh): from 71 s (1 step) to 22 min (5 steps) on 16 vCPUs (AMD EPYC), summing to 32 min.", "VASP, optB88-vdW single point for the elastic constants (4 atoms, 16×16×16 k-mesh): 90 s on 16 vCPUs (AMD EPYC).", "Together these used 9.0 vCPU-hours."]}}